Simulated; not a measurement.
{"formula": "Sr3NiGe2O8", "space_group": "P-3m1", "property": "electric field gradients and quadrupole couplings", "method": {"name": "r²SCAN+U (U = 2.4 eV on Ni)", "program": "our DFT code", "known_error": "In our tests on 74 crystals, none a known magnet or with a U, 83 quadrupole couplings lay typically 10% from the measured ones, but small ones can be far off, and in four salts with nearly degenerate d orbitals Fe's Mössbauer splittings were mostly 1.6 to 3 times too large."}, "notes": ["The gradients are for atoms at rest. Vzz is the tensor's principal value of largest size. A coupling is the size of eQVzz/h, for the isotope's tabulated quadrupole moment Q (Stone, IAEA, INDC(NDS)-0833, 2021). A site's number counts its element's sites in the structure's order.", "The gradient at Ni is less sure than the known error says. In our repeats of gradients over 0.3 × 10²¹ V/m² that passed our other checks, our DFT code's and VASP's sizes differed by over a quarter at 17 of 48 sites of Ni and 12 of 44 of Ir, against 4% of all others.", "The gradients are those of the magnetic state, whose order, uneven filling of the orbitals or slight distortion can give a site a gradient or an asymmetry that the structure's symmetry forbids. Where it makes a site's atoms differ, the largest is given. An NQR line leaves out the hyperfine field of that order, which would split it.", "The remaining notes are on the crystal's structure and ground state.", "In our tests on oxides of divalent Mn or Ni, the gap in r²SCAN with a U was mostly too narrow, by up to 1.8 eV.", "r²SCAN+U can choose the wrong magnetic order, or give one to a crystal that really has none."], "caution": "Some of these results are doubtful; see the notes after them.", "structure": {"cell": {"a": 5.554, "c": 7.055}, "sites": [["Sr", "1a", 0, 0, 0], ["Sr", "2d", "1/3", "2/3", 0.3551], ["Ni", "1b", 0, 0, 0.5], ["Ge", "2d", "1/3", "2/3", 0.7879], ["O", "2d", "1/3", "2/3", 0.0296], ["O", "6i", 0.1666, 0.8334, 0.6851]], "relaxed_in": "r²SCAN+U (U = 2.4 eV on Ni)", "starting_structure": "a calculated one from the Alexandria database"}, "values": {"sites": {"Sr1": {"Vzz_1e21_V_per_m2": -9.23, "asymmetry": 0.0, "isotope": "87Sr", "quadrupole_coupling_size_MHz": 68.1, "highest_NQR_line_MHz": 11.4}, "Sr2": {"Vzz_1e21_V_per_m2": -5.27, "asymmetry": 0.0, "isotope": "87Sr", "quadrupole_coupling_size_MHz": 38.8, "highest_NQR_line_MHz": 6.47}, "Ni": {"Vzz_1e21_V_per_m2": 0.012, "asymmetry": 0.82, "isotope": "61Ni", "quadrupole_coupling_size_MHz": 0.049, "highest_NQR_line_MHz": 0.027}, "Ge": {"Vzz_1e21_V_per_m2": -7.91, "asymmetry": 0.01, "isotope": "73Ge", "quadrupole_coupling_size_MHz": 37.5, "highest_NQR_line_MHz": 6.25}, "O1": {"Vzz_1e21_V_per_m2": 8.47, "asymmetry": 0.0, "Vzz_axis": "along c (towards a neighbouring Ge)", "isotope": "17O", "quadrupole_coupling_size_MHz": 5.24, "highest_NQR_line_MHz": 1.57}, "O2": {"Vzz_1e21_V_per_m2": 9.2, "asymmetry": 0.03, "Vzz_axis": "towards a neighbouring Ge", "isotope": "17O", "quadrupole_coupling_size_MHz": 5.69, "highest_NQR_line_MHz": 1.71}}}, "ground_state": {"method": "r²SCAN+U", "program": "our DFT code", "energy_above_hull_meV_per_atom": 44, "magnetic_order": "antiferromagnetic"}, "notes_on_the_results": {"notes": ["By Löwdin's projections, O1's p orbital along the axis of Vzz holds 1.53 electrons, and the two across it 1.75 each on average; O2's p orbital along the axis of Vzz holds 1.56 electrons, and the two across it 1.77 each on average. These counts move charge from anions to cations, so they compare only between sites with like neighbours, and to about 0.03 electron. In our tests such counts followed large changes of a gradient, but not always those of about 10%.", "Where the asymmetry is near 1, Vzz's sign and axis say little."]}, "run_times": {"this_property": ["Our DFT code, r²SCAN+U single point with electric field gradients (28 atoms, 144 k-points, spin-polarised): 61 s on 16 vCPUs (AMD EPYC).", "Our DFT code, r²SCAN+U single point (28 atoms, 144 k-points, spin-polarised): 81 s on 16 vCPUs (AMD EPYC).", "Together these used 38 vCPU-minutes."]}}